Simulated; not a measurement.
{"formula": "TiRh5Al4", "space_group": "P4/mmm", "property": "plasma frequency and Fermi velocity", "method": {"name": "r²SCAN", "program": "The DFT code and BoltzTraP2 26.3.1", "known_error": "In our tests on 28 metals, its plasma frequencies missed the measured ones by 13% in the median and were mostly too high, most of all in the magnets Fe and FeSn, at 1.7 and 2.6 times the measured."}, "notes": ["BoltzTraP2 interpolated the bands from 952 irreducible k-points. The sums over the Fermi surface are at 300 K, without spin–orbit coupling. The plasma frequency is Drude's, unscreened. All electrons are taken to have one mean free path λ, which isn't calculated. Correlations that make electrons heavier are left out."], "structure": {"cell": {"a": 2.938, "c": 15.675}, "sites": [["Ti", "1a", 0, 0, 0], ["Rh", "1d", 0.5, 0.5, 0.5], ["Rh", "2h", 0.5, 0.5, 0.1115], ["Rh", "2h", 0.5, 0.5, 0.3079], ["Al", "2g", 0, 0, 0.2081], ["Al", "2g", 0, 0, 0.403]], "relaxed_in": "r²SCAN", "starting_structure": "a calculated one from the Alexandria database"}, "values": {"plasma_frequency_eV": 4.06, "rms_fermi_velocity_1e5_m_per_s": 5.19, "resistivity_times_mean_free_path_1e-16_ohm_m2": 18.3, "lowest_plasma_frequency_eV": 3.96, "highest_plasma_frequency_eV": 4.27, "resistivity_times_mean_free_path_along_best_axis_1e-16_ohm_m2": 17.7, "resistivity_times_mean_free_path_along_worst_axis_1e-16_ohm_m2": 18.6}, "ground_state": {"method": "r²SCAN", "program": "dft", "energy_above_hull_meV_per_atom": 33, "magnetic_order": "none"}, "notes_on_the_results": {"notes": ["The plasma frequency is 3.96 eV in the ab plane and 4.27 along c, with a root mean square of 4.06. On their own k-mesh, these sums have 0.32 states per eV and atom at the Fermi level.", "The resistivity times λ is 18.6 × 10⁻¹⁶ Ω m² in the ab plane and 17.7 along c, with a harmonic mean of 18.3."]}, "run_times": {"this_property": ["r²SCAN single point with band energies (10 atoms, 507 k-points, bands at 63 k-points): 14 s on 4 vCPUs (AMD EPYC).", "r²SCAN single point with band energies, 6 runs (10 atoms, 507 k-points): from 8 s (bands at 156 k-points) to 16 s (bands at 320 k-points) on 16 vCPUs (AMD EPYC), summing to 72 s.", "BoltzTraP2, band interpolation and Boltzmann transport, 4 runs (10 atoms): from 9 s (10 bands, 63 irreducible k-points) to 18 s (13 bands, 952 irreducible k-points) on 4 vCPUs (Intel Xeon), summing to 47 s.", "Together these used 23 vCPU-minutes."]}}